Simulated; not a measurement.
{"formula": "CmTiO3", "space_group": "Pnma", "property": "Bader charges", "method": {"name": "r²SCAN+U (U = 1.4 eV on Ti), with Bader's analysis of the density", "program": "our DFT code", "known_error": "In our tests on over 100 crystals, our DFT code's and VASP's mean charges of an element differed by 0.01 e in the median, and by about 0.3 e at most, in perchlorates, where our DFT code's match a calculation with all the electrons."}, "notes": ["A Bader charge is not an oxidation state: in a salt it's usually smaller, and in an alloy it also counts how the atoms share the space.", "Our own script averages the atoms' charges, and gives any maximum of the density on a bond between two like atoms of a non-metal or metalloid to those atoms.", "The values leave out spin–orbit coupling.", "The remaining notes are on the crystal's structure and ground state.", "Nearly all the compounds of Cm from which the hull is built are copies of like elements' compounds, so a missing competing phase is likelier than usual.", "In our tests on oxides, the gap in r²SCAN with a U missed measured ones by 0.5 eV on average, and was about as often too wide as too narrow.", "r²SCAN+U can choose the wrong magnetic order, or give one to a crystal that really has none."], "caution": "The crystal's structure or ground state is in some doubt; see the notes after the results.", "structure": {"cell": {"a": 5.754, "b": 7.729, "c": 5.466}, "sites": [["Cm", "4c", 0.0705, 0.25, 0.4798], ["Ti", "4a", 0, 0, 0], ["O", "4c", 0.4743, 0.25, 0.6059], ["O", "8d", 0.1955, 0.5517, 0.6979]], "relaxed_in": "r²SCAN+U (U = 1.4 eV on Ti)", "starting_structure": "a guess, made by putting other elements into another crystal's structure, with its cell estimated from like compounds, by learned potentials and a fit to DFT's volumes"}, "values": {"mean_charges_e": {"Cm": 2.08, "Ti": 2.05, "O": -1.37}, "mean_basin_volumes_Å3": {"Cm": 16.4, "Ti": 7.8, "O": 12.2}}, "ground_state": {"method": "r²SCAN+U", "program": "our DFT code", "energy_above_hull_meV_per_atom": 0, "magnetic_order": "ferrimagnetic"}, "notes_on_the_results": {"notes": ["The remaining notes are on the crystal's structure and ground state.", "The lowest calculated mixture of competing phases rests on the fitted energy of Ti, with which that metal's compounds are usually off by 0.1 eV for each of its atoms, and seldom by over 0.3. Alloys and other metal-rich compounds of Ti are left out in r²SCAN+U, and one of them might lower the mixture."]}, "run_times": {"this_property": ["Our DFT code, r²SCAN+U single point with Bader charges (20 atoms, 160 k-points, spin-polarised): 72 s on 16 vCPUs (Intel Xeon)."]}}